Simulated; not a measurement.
{"formula": "Ti3Cu3O", "space_group": "Fd-3m", "property": "plasma frequency and Fermi velocity", "method": {"name": "r²SCAN", "program": "The DFT code and BoltzTraP2 26.3.1", "known_error": "In our tests on 28 metals, its plasma frequencies missed the measured ones by 13% in the median and were mostly too high, most of all in the magnets Fe and FeSn, at 1.7 and 2.6 times the measured."}, "notes": ["BoltzTraP2 interpolated the bands from 165 irreducible k-points. The sums over the Fermi surface are at 300 K, without spin–orbit coupling. The plasma frequency is Drude's, unscreened. All electrons are taken to have one mean free path λ, which isn't calculated. Correlations that make electrons heavier are left out.", "These are the figures of the magnetic order that is given, and can change much with that order.", "The remaining notes are on the crystal's structure and ground state.", "r²SCAN binds monovalent Cu in oxides too weakly against divalent Cu and the metal, by about 0.1 eV for each Cu atom in our test against measurement. So it makes Cu₂O unstable against CuO and Cu, though the real one is stable."], "caution": "The crystal's structure or ground state is in some doubt; see the notes after the results.", "values": {"plasma_frequency_eV": 2.63, "rms_fermi_velocity_1e5_m_per_s": 2.32, "resistivity_times_mean_free_path_1e-16_ohm_m2": 17.9, "spin_polarisation_of_current_percent": 8}, "structure": {"origin_choice": 2, "cell": {"a": 11.166}, "sites": [["Ti", "48f", 0.439, 0.125, 0.125], ["Cu", "16c", 0, 0, 0], ["Cu", "32e", 0.2087, 0.2087, 0.2087], ["O", "16d", 0.5, 0.5, 0.5]], "relaxed_in": "r²SCAN", "starting_structure": "a measured one from the Crystallography Open Database"}, "ground_state": {"method": "r²SCAN", "program": "dft", "energy_above_hull_meV_per_atom": 5, "magnetic_order": "ferromagnetic"}, "notes_on_the_results": {"notes": ["The mean plasma frequency is 1.94 eV for the majority spin and 1.78 eV for the minority spin, which add in squares. In these sums the two spins have 0.34 and 0.28 states per eV and atom, with root-mean-square velocities of 2.30 and 2.34 × 10⁵ m/s. With one relaxation time, the current's spin polarisation is 8%, in favour of the majority spin.", "The remaining notes are on the crystal's structure and ground state.", "DFT often gives a metal weak moments that the real one lacks, so this one's may not be real."]}, "run_times": {"this_property": ["r²SCAN single point with band energies, 10 runs (28 atoms, 432 k-points, spin-polarised): from 25 s (bands at 16 k-points) to 2.4 min (bands at 160 k-points) on 16 vCPUs (AMD EPYC), summing to 15 min.", "BoltzTraP2, band interpolation and Boltzmann transport, 4 runs (28 atoms): from 7 s (32 bands, 72 irreducible k-points) to 9 s (31 bands, 16 irreducible k-points) on 4 vCPUs (AMD EPYC), summing to 32 s.", "Together these used 4.1 vCPU-hours."]}}